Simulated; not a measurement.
{"formula": "YCl3", "space_group": "C2/m", "property": "refractive index and optical absorption", "method": {"name": "r²SCAN+rVV10 by independent particles, moved to HSE06's gap, without excitons, local fields, phonons or spin–orbit coupling", "program": "dft", "known_error": "In our tests on 54 crystals with direct gaps over 1.2 eV, it missed the refractive index measured below the gap by 3% on average, while Abbe numbers were about a quarter too high, and absorption near the edge was often only half the measured."}, "notes": ["Local fields would lower the index and the absorption most for light polarised perpendicular to its layers. In our tests on four layered semiconductors, that index less the one within the layers was 0.2 to 0.6 too high, so a large birefringence may be half the real one, and a small one many times too small or of the wrong sign.", "The onsets rest on HSE06's gap, which is too narrow in such halides, and leave out excitons, which lower a real edge and so take back part of that error. In our tests on five, that gap lay from 1.5 eV under the measured edge of absorption to 0.3 above it.", "Coordinates of k are in the reciprocal axes of the conventional cell.", "The remaining notes are on the crystal's structure and ground state.", "A real form can lie above another if it is made at high pressure or temperature. DFT can also misrank two forms, as r²SCAN puts rutile above anatase, and hcp Co above bcc.", "The gap of a halide in r²SCAN+rVV10 is typically 25 to 35% too narrow, by our tests."], "values": {"refractive_index_at_long_wavelengths": 1.73, "electronic_permittivity": 2.98, "refractive_index_at_589_nm": 1.75, "refractive_index_at_589_nm_by_polarisation": {"perpendicular to the ab plane": 1.73, "along a": 1.76, "along b": 1.77}, "birefringence_at_long_wavelengths": 0.029, "birefringence_at_589_nm": 0.032, "abbe_number": 38, "onset_of_direct_absorption_at_1_per_μm_eV": 6.24, "onset_above_band_gap_eV": 0.32, "onset_of_direct_absorption_at_10_per_μm_eV": 6.45, "direct_absorption_at_589_nm_per_μm": 0, "efficiency_of_an_ideal_solar_cell_0.5_μm_thick_by_direct_absorption_percent": 0.0}, "structure": {"cell": {"a": 6.855, "b": 11.826, "c": 6.332, "beta": 110.98}, "sites": [["Y", "4g", 0, 0.1663, 0], ["Cl", "4i", 0.22, 0, 0.2527], ["Cl", "8j", 0.2408, 0.178, 0.755]], "relaxed_in": "r²SCAN+rVV10", "starting_structure": "a measured one from the Crystallography Open Database"}, "ground_state": {"method": "r²SCAN+rVV10", "program": "dft", "energy_above_hull_meV_per_atom": 29, "magnetic_order": "none"}, "notes_on_the_results": {"notes": ["Every transition is moved up by 0.91 eV, which makes the least direct gap 6.03 eV, as in HSE06. The band gap in HSE06 is 5.91 eV, and without phonons nothing is absorbed between the two.", "The transition across r²SCAN+rVV10's least direct gap, at the zone-boundary point k = (0, 1, 0), is forbidden or nearly so: its Kane energy 2|p|²/m is under 0.01 eV. The first transition at that point whose mean Kane energy is 1 eV or more lies 0.50 eV higher.", "Some polarisation reaches 1 per μm at 6.17 eV, and at 6.27 eV all of them do, a spread of 0.10 eV. The first polarisation lies at 29° from c and the last at 34° from c, 63° apart.", "Up to 13 eV, the mean ε₂, smoothed, has peaks of 4.5 at 6.9 eV, 6.0 at 9.2 eV and 3.5 at 10.6 eV.", "The remaining notes are on the crystal's structure and ground state.", "The crystal lies 29 meV per atom above another structure of this formula, one from our own calculations in space group Cmcm."]}, "run_times": {"this_property": ["HSE06 single point with band energies (8 atoms, 3×3×3 k-mesh, bands at 7 k-points): 16 s on 16 vCPUs (AMD EPYC).", "r²SCAN+rVV10 single point with independent-particle optics, 2 runs (8 atoms, 80 k-points): 23 s (1 k-point for the optics, 34 empty bands) and 2.1 min (53 empty bands) on 4 vCPUs (AMD EPYC).", "Together these used 14 vCPU-minutes."]}}